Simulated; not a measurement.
{"material": "an amorphous solid of 10.0% Ga, 25.0% Ge, 65.0% Se by atoms", "nominal_atomic_percent": {"Ga": 10.0, "Ge": 25.0, "Se": 65.0}, "how_its_cells_were_made": "A learned potential (a NEP) cooled 6 melts of about 100 atoms (starting temperature 1200 K) at 0.7 K/ps, under 0.3 GPa, and another, PET-MAD, annealed them. VASP, in r²SCAN+rVV10 without spin, then relaxed each glass's atoms and volume at 0 K. The melts were cooled under a load, which was chosen to bring six trial glasses near their measured densities. So fast a quench leaves more disorder than a real glass has, and the composition may really crystallise or unmix.", "cell": "Number 1 of 6. One cell's values scatter about the glass's.", "atoms_in_the_cell": {"Ga": 10, "Ge": 25, "Se": 65}, "structure": {"method": "A learned potential's quench, last relaxed in r²SCAN+rVV10 by our DFT code.", "cubic_cell_side_angstrom": 14.372, "positions_angstrom": {"Ga": [[1.52, 3.87, 9.27], [11.35, 9.44, 7.58], [4.7, 2.67, 11.27], [8.54, 7.14, 3.02], [4.84, 10.2, 11.98], [7.48, 12.01, 13.5], [1.06, 11.97, 11.11], [5.67, 6.84, 4.3], [12.16, 3.75, 9.69], [7.46, 4.05, 4.72]], "Ge": [[10.33, 9.12, 0.9], [0.57, 12.35, 0.1], [6.42, 7.82, 10.67], [2.51, 0.19, 8.79], [11.91, 5.62, 2.42], [3.6, 2.53, 0.21], [0.49, 4.34, 0.91], [13.71, 8.67, 11.44], [7.42, 13.1, 5.84], [13.63, 6.66, 8.47], [10.91, 2.3, 12.27], [13.68, 0.73, 10.3], [9.43, 14.28, 13.35], [13.21, 7.78, 5.09], [5.0, 10.5, 4.73], [1.2, 9.25, 13.31], [10.22, 7.44, 10.42], [4.74, 4.82, 9.23], [12.19, 2.48, 4.3], [5.32, 3.5, 2.48], [3.94, 13.59, 6.33], [7.02, 9.57, 1.81], [13.03, 13.68, 2.98], [12.91, 11.41, 5.08], [9.41, 0.96, 6.13]], "Se": [[11.71, 1.51, 6.41], [4.39, 13.14, 8.65], [8.28, 3.0, 6.62], [0.19, 9.72, 5.25], [0.17, 6.34, 14.11], [11.81, 0.34, 13.16], [6.3, 7.24, 1.94], [1.9, 10.6, 0.87], [14.36, 6.06, 6.3], [5.11, 7.88, 12.65], [5.56, 6.96, 8.63], [6.52, 10.13, 10.25], [12.4, 4.09, 12.02], [1.15, 4.4, 3.24], [6.18, 2.94, 9.47], [5.35, 11.09, 2.41], [8.07, 9.51, 14.05], [11.54, 14.34, 9.3], [2.39, 1.83, 10.5], [0.62, 5.93, 10.24], [7.95, 6.45, 5.22], [12.02, 11.54, 2.81], [6.8, 10.85, 6.24], [11.38, 11.69, 6.82], [8.45, 13.35, 0.88], [10.99, 8.0, 5.69], [3.74, 4.86, 11.39], [0.32, 14.26, 1.44], [8.77, 12.77, 11.66], [13.92, 2.69, 8.41], [7.68, 3.31, 2.49], [2.36, 0.96, 6.58], [12.77, 11.44, 13.82], [5.02, 1.32, 13.17], [8.99, 9.55, 3.19], [8.44, 13.91, 7.82], [9.55, 9.24, 9.1], [4.02, 1.52, 2.33], [1.55, 13.58, 12.72], [13.37, 7.45, 2.74], [4.93, 4.51, 4.64], [11.28, 5.83, 8.67], [12.54, 3.82, 1.03], [3.07, 4.46, 7.59], [0.26, 2.43, 4.09], [11.11, 4.6, 4.41], [13.48, 9.01, 8.69], [1.36, 2.67, 13.82], [14.12, 13.45, 5.06], [8.31, 6.49, 11.41], [3.02, 11.77, 5.12], [13.06, 11.21, 11.47], [0.53, 13.17, 9.01], [2.45, 10.0, 11.15], [4.14, 8.35, 5.23], [11.52, 7.86, 12.34], [9.04, 13.88, 4.28], [10.39, 1.96, 9.83], [8.77, 2.25, 13.21], [9.94, 6.43, 1.21], [5.12, 11.93, 13.54], [5.67, 0.12, 5.07], [11.32, 0.97, 2.68], [2.37, 7.14, 13.5], [4.42, 4.72, 0.68]]}}, "density": {"method": "The volume that VASP's r²SCAN+rVV10 gave after the learned potential's quench.", "known_error": "It was about 4% under the measured density in 32 chalcogenide glasses and films.", "g_per_cm3": 4.28}, "thermal_conductivity": {"method": "Calculated by the harmonic theory of Allen and Feldman, in r²SCAN+rVV10 without spin, by our plane-wave PAW DFT code. That relaxed the cell's atoms again at its volume, to 0.003 eV/Å, and found its force constants by perturbation theory, at 420 eV and Γ. They were interpolated to 4×4×4 wavevectors, with the long-ranged forces of the Born charges. A mode's diffusivity sums its couplings to the others by the heat flux, and we gave that sum's delta function a Gaussian's standard deviation of 0.44 meV, which is four spacings of the lower half of the modes. The modes have Bose–Einstein statistics, and the structure is frozen at every temperature. Anharmonicity, the long free paths of sound waves, any electrons' heat and a film's interfaces are left out.", "known_error": "It usually reads low, and it failed its check on changes. For about 35 chalcogenide glasses and films at room temperature, it gave a median of about 0.75 of the measured value, and 0.6 to 1.15 for eight in ten. Most bulk selenides read about 0.7, as did Ge₂Sb₂Te₅, the best-measured film, while one laboratory's films and two Te-rich glasses mostly read high. It followed the changes among bulk Ge–Ga–Se glasses, but among like tellurides it did worse than assuming none. Other temperatures are unchecked, and many such glasses soften or crystallise below 600 K.", "at_300_k_w_per_m_k": 0.161, "along_x_y_and_z_at_300_k_w_per_m_k": [0.161, 0.187, 0.134], "by_temperature_w_per_m_k": {"100 K": 0.14, "150 K": 0.151, "200 K": 0.156, "250 K": 0.159, "300 K": 0.161, "400 K": 0.162, "500 K": 0.163, "600 K": 0.164}}, "dielectric_response": {"method": "Perturbation theory in r²SCAN+rVV10 by our DFT code, on one shifted k-point, with the ions' part from the harmonic modes at Γ. One soft mode can dominate that part in a cell.", "known_error": "These weren't checked against measurements, and defect levels in a quenched cell's gap can inflate them. In 99 chalcogenide cells the electronic constant was a median 6% above that of a method in VASP, and the static one 9%.", "electronic_dielectric_constant": 6.39, "static_dielectric_constant": 9.52, "mean_born_charges_e": {"Ga": 2.32, "Ge": 2.34, "Se": -1.26}}, "run_times": ["r²SCAN+rVV10 relaxation, perturbation theory with a field and Allen–Feldman sums in our DFT code (100 atoms): 2,667 s on 16 vCPUs (AMD EPYC)."]}